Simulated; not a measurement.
{"step": "Ru(EtCp)(dmpd)* → Ru(CH3C(CH)CHC(CH2)CH3)(EtCp)* + H*", "covered_by": "H*, 16 in the cell, or 10.1 a nm²", "abbreviations": {"dmpd": "2,4-dimethylpentadienyl, C7H11", "EtCp": "ethylcyclopentadienyl, C7H9"}, "face": "Ru(0001)", "about": "Part of a network of reactions for the thermal atomic layer deposition of Ru on itself. The slab was cut from the crystal at rev-vdW-DF2's lattice (a = 2.711, c = 4.276 Å), and is 6.4 Å thick, with its lowest 50% of atoms held. In rev-vdW-DF2's tests of this slab with Cl, CO and an adatom, a finer k-mesh than the energies' moved an energy of adsorption by up to 0.01 eV (0.5%), a wider cell (where the site was the same) by 0.01 eV (0.6%), and more held layers by 0.07 eV (3.3%), where the percentages are of those energies' mean size.", "method": "Plane-wave PAW DFT in our DFT code. rev-vdW-DF2 made the structures and vibrations, from starts that learned potentials proposed, and r²SCAN+rVV10, optB88-vdW and RPBE are single points on those structures. optB88-vdW is close kin to rev-vdW-DF2, so their agreement shows little. RPBE has no dispersion, so it binds large fragments too weakly, to the slab and to each other. A star marks what is adsorbed. Energies are electronic, with no zero-point energy unless they say so. PET-MAD ran with D3 dispersion. The slab is Ru100, with its lowest 50 atoms held, in a cell of 1.59 nm² by 25 Å, with a dipole correction. Its k-mesh is 2×2 shifted for structures and 3×3 shifted for energies, which are extrapolated from a Gaussian smearing of 0.2 eV. Each energy had a search for lower electronic states. rev-vdW-DF2's also tested for a magnet, and the other methods have spin only where it found one. In a bond or a structure the slab's atoms are marked (s) and the layer's (l), and z is from the slab's highest atom under the layer alone. Atoms count as bonded within 1.22 times the sum of their covalent radii plus 0.1 Å, and hollows of different stacking aren't told apart. Wavenumbers are with the slab held still, so by the reduced mass the stretch of a bond to one of its atoms is too low, by up to about half where that atom is much the lighter. The layer is held still too, so the stretch of a heavy atom's bond to one of its light atoms can be several times too low. The layer's copies are spectators, and whatever the equation names is added to them. Every structure has that same count, which stay whole on the slab but are arranged anew, and its energy is taken against the layer alone, as its own search arranged it, which needn't be the lowest way. What is added can squeeze the spectators into the rest of a small cell, which can cost more than on a wide face at this coverage. Only a metal atom that is added, bare or in a complex, may bond to spectators, and not if one of its ligands is their like. Any other bond to one counts as another species, and so as another step. Whether such a layer would form, or last at a process's temperature, isn't tested here. Each reactant and product is at its lowest found, in a cell of its own with the whole layer. But Ru(EtCp)(dmpd)* was sought by landing the free molecule, so a lower form may lie behind a barrier. A path may pass through such a form, and the values still count from the given one.", "the_layer_alone_in_rev-vdW-DF2": {"copies_by_their_bonds": {"H to 3 Ru": 16}}, "search": "The learned potential PET-MAD began 18 scans and 40 guesses with the bonds half made, tried tops in 64 further arrangements of the spectators, and refined the lowest. DFT tried 3 of its lowest paths, and a lower one may exist. Moves between sites, of the spectators too, are taken to be faster than the step.", "known_errors": ["Against 15 barriers of small molecules on Ru, Rh, Ir and NiAl, derived from measurements (three are those of functionals that match molecular beams, one of them RPBE), the mean absolute error was 0.41 eV (46% of the mean size) in rev-vdW-DF2, 0.50 (55%) in r²SCAN+rVV10, 0.35 (39%) in optB88-vdW and 0.16 (18%) in RPBE. On average rev-vdW-DF2 put the 7 from the gas 0.56 eV (77%) too low, the 5 splittings on the surface 0.29 eV (31%) too low and the 3 recombinations 0.28 eV (22%) too high. In rev-vdW-DF2, 29 differences between them of over 0.2 eV (0.87 on average) were 58% off, and 86% had the right sign. So rev-vdW-DF2 missed our pass mark (0.2 eV and 25%, with differences under 50% off and 85% right in sign). RPBE met it. Trends between faces are barely tested. No measured case had a halogen, a precursor or a large ligand, or was on Mo or a silicide.", "In all 26 whole reactions that were checked against tabulated enthalpies (of metal halides, carbonyls and RuO₄), all four methods put the way from the gaseous precursor to the film too far uphill, by a mean 1.6 to 1.9 eV a molecule (47% to 57% of the mean size). Their spread doesn't show this error, and how it's shared among the steps is unknown.", "That check is of clean faces. Among spectators only two values were checked, water's binding among O on Ru and CO's barrier to burning among O on Rh (with 0.44 of a layer, against the measured 0.5), and the mean absolute error was 0.18 eV (20% of the mean size) in rev-vdW-DF2, 0.33 (37%) in r²SCAN+rVV10, 0.18 (21%) in optB88-vdW and 0.27 (30%) in RPBE. These are too few for a pass.", "A lower arrangement may exist. A fragment that is no step's reactant has seldom had such a start.", "Of 161 random states and tops on covered faces, a search twice as long from another seed found one lower by over 0.1 eV for 29 (18%), by 1.12 eV at most, and only a higher one for 25. It found one for 1 of the 2 that had none.", "In 14 random cases with no spin in the narrower cells, VASP's r²SCAN+rVV10 gave the saddles' heights over their two ends within 0.008 eV of this program's on average (1.0% of their mean size), and 0.04 eV at worst."], "outcome": "The top is a saddle that was converged on DFT's forces, with a negative curvature along its mode. DFT relaxations from its two sides gave the structures before and after it. Those could stop at 0.05 eV/Å, so either may be a shelf and no true minimum.", "top_above_the_reactants_eV": {"covered": {"rev-vdW-DF2": 0.65, "r²SCAN+rVV10": 0.56, "optB88-vdW": 0.91, "RPBE": 1.68, "range": "1.12 eV, 118% of their mean size (0.35 eV without RPBE)"}, "clean": {"rev-vdW-DF2": 0.38, "r²SCAN+rVV10": 0.36, "optB88-vdW": 0.55, "RPBE": 1.07}}, "top_above_the_free_molecule_eV": {"covered": {"rev-vdW-DF2": -0.66, "r²SCAN+rVV10": -1.09, "optB88-vdW": -0.52, "RPBE": 2.21, "range": "3.30 eV, 295% of their mean size (0.57 eV without RPBE)", "signs": "differ, but only by RPBE's"}, "clean": {"rev-vdW-DF2": -1.12, "r²SCAN+rVV10": -1.58, "optB88-vdW": -0.94, "RPBE": 1.69}}, "rise_of_the_top_from_the_clean_face_eV": {"rev-vdW-DF2": 0.46, "r²SCAN+rVV10": 0.49, "optB88-vdW": 0.42, "RPBE": 0.52, "range": "0.10 eV, 21% of their mean size (0.07 eV without RPBE)", "signs": "agree"}, "rates": {"about": "By transition-state theory, at kT/h over the highest in free energy of the top and the two sides, with no tunnelling, diffusion or count of equivalent paths. Where two fragments meet, a constant is per site, and is to be multiplied by both coverages. The adsorbate's atoms vibrate harmonically on a rigid slab, with imaginary modes and those under 50 cm⁻¹ raised to that, which understates the entropy of what is loosely bound. They leave out the layer's own vibrations and the entropy of its arrangements. The products apart have no energy here, so no rise to them is counted.", "°C": [200, 300, 400], "forward": {"rev-vdW-DF2_zero_point_change_to_the_top_eV": -0.27, "rev-vdW-DF2_prefactor_over_the_top_at_300_°C_per_s": "2.9e+12", "log10_rate_constant_per_s": {"rev-vdW-DF2": [8.3, 9.2, 9.7], "r²SCAN+rVV10": [9.3, 9.9, 10.4], "optB88-vdW": [5.5, 6.8, 7.8], "RPBE": [-2.7, 0.1, 2.0], "range": [12.0, 9.8, 8.4], "range_without_RPBE": [3.8, 3.1, 2.6]}}, "from_the_gas": {"about": "Of an ideal gas that is trapped at every collision, and then either leaves or takes this step, on 15 sites a nm². It assumes a free way to where the path begins, which may be a ready hole in the layer, so the real chance may be orders of magnitude lower.", "collisions_per_site_and_s_at_10_Pa": [4700.0, 4300.0, 4000.0], "log10_chance_per_collision_if_the_way_in_is_free": {"rev-vdW-DF2": [0.0, 0.0, 0.0], "r²SCAN+rVV10": [0.0, 0.0, 0.0], "optB88-vdW": [0.0, 0.0, -0.1], "RPBE": [-26.3, -22.5, -19.8], "range": [26.3, 22.5, 19.8], "range_without_RPBE": [0.0, 0.0, 0.1]}}}, "in_rev-vdW-DF2": {"apart": {"Ru(EtCp)(dmpd)*": "H to 1 Ru (×2)", "H*": "H to 3 Ru"}, "along_the_path": {"before": {"eV_against_the_top_on_the_structures_mesh": -0.63, "parting_C2–H3_Å": 1.12, "bonded": "C to 1 Ru"}, "top": {"eV_against_the_top_on_the_structures_mesh": 0.0, "parting_C2–H3_Å": 1.43, "bonded": "C to 3 Ru; H to 1 Ru; C to 1 Ru (×4)"}, "after": {"eV_against_the_top_on_the_structures_mesh": -1.02, "parting_C2–H3_Å": 2.84, "bonded": "Ru to 1 Ru; C to 3 Ru; H to 3 Ru; C to 1 Ru (×4)"}}, "at_the_top": {"bonds_to_the_slab_Å": {"C2–Ru(s)": [2.12, 2.25, 2.4], "H3–Ru(s)": [1.78], "C5–Ru(s)": [2.38], "C10–Ru(s)": [2.25], "C12–Ru(s)": [2.35], "C13–Ru(s)": [2.24]}, "own_bonds_Å": {"Ru1–C2": 2.48, "Ru1–C5": 2.28, "C2–C5": 1.46, "C5–C6": 1.52, "Ru1–C10": 2.39, "C5–C10": 1.48, "Ru1–C12": 2.31, "C10–C12": 1.49, "Ru1–C13": 2.3, "C12–C13": 1.47, "C12–C16": 1.52, "C20–C24": 1.53, "Ru1–C27": 2.21, "C24–C27": 1.5, "Ru1–C28": 2.18, "C27–C28": 1.44, "Ru1–C30": 2.14, "C28–C30": 1.44, "Ru1–C32": 2.16, "C30–C32": 1.44, "Ru1–C34": 2.17, "C27–C34": 1.44, "C32–C34": 1.43}, "bader_charge_e": -0.16, "bader_charges_e": {"Ru1": 0.67, "C2": -0.35, "C5": -0.13, "C6": 0.03, "C10": -0.15, "C12": -0.15, "C13": -0.26, "C16": 0.03, "C20": 0.02, "C24": 0.07, "C27": -0.07, "C28": -0.1, "C30": -0.1, "C32": -0.09, "C34": -0.11}, "work_function_eV": {"the_layer_alone": 5.28, "with_it": 3.64}, "wavenumbers_cm-1": "517i 40 51 52 58 83 88 101 108 140 156 176 188 206 226 237 240 247 271 280 284 313 353 360 375 383 393 408 428 447 503 558 563 576 600 609 695 755 758 805 805 812 826 828 858 879 887 895 934 955 970 980 994 1001 1005 1007 1026 1036 1048 1063 1082 1130 1172 1187 1213 1239 1245 1265 1292 1296 1324 1341 1345 1350 1352 1365 1376 1379 1409 1414 1420 1428 1431 1443 1444 1452 2623 2767 2907 2921 2925 2927 2931 2976 2991 2992 3008 3013 3019 3021 3027 3120 3126 3136 3142", "to_the_nearest_spectators_Å": ["H19–H(l) 2.49", "H4–H(l) 2.50", "H23–H(l) 2.65"], "structure_Å": "Ru1 0.00 0.00 3.44; C2 -1.62 0.25 1.59; H3 -0.74 -0.86 1.72; H4 -2.54 -0.20 2.04; C5 -1.24 1.50 2.26; C6 -2.24 2.28 3.09; H7 -3.23 1.81 3.06; H8 -2.36 3.30 2.68; H9 -1.90 2.38 4.14; C10 0.13 2.03 2.19; H11 0.17 3.03 2.64; C12 1.47 1.38 2.32; C13 1.89 -0.01 2.13; H14 2.78 -0.29 2.69; H15 1.17 -0.86 1.93; C16 2.47 2.23 3.10; H17 2.34 2.02 4.18; H18 2.31 3.30 2.94; H19 3.50 1.99 2.82; C20 -0.94 -3.99 3.74; H21 -0.36 -4.38 4.59; H22 -0.24 -3.76 2.92; H23 -1.60 -4.78 3.38; C24 -1.75 -2.76 4.14; H25 -2.37 -2.43 3.29; H26 -2.46 -3.02 4.94; C27 -0.92 -1.61 4.64; C28 0.50 -1.59 4.84; H29 1.18 -2.40 4.59; C30 0.88 -0.31 5.37; H31 1.89 0.00 5.64; C32 -0.32 0.47 5.52; H33 -0.38 1.48 5.92; C34 -1.42 -0.32 5.06; H35 -2.46 -0.02 5.02; Ru(s) -3.20 -0.51 -0.05; Ru(s) -1.83 1.82 -0.02; Ru(s) -0.49 -0.56 -0.01; Ru(s) 0.90 1.86 0.08; Ru(s) 2.22 -0.50 -0.03; H(l) 4.93 1.02 1.02; H(l) -4.55 -1.30 1.04; H(l) -1.83 -5.98 1.04"}}, "notes": ["In RPBE the reactant lies above the free molecule at this structure, so barriers and rates from that state mean little there."], "doubts": ["The barrier to getting through the layer from the gas has no estimate here, and may be what limits this step."], "run_times": ["a search for a fragment's layers with the learned potential PET-MAD (138 atoms): 2,236 s on 16 vCPUs (AMD EPYC).", "anneals by molecular dynamics, and relaxations with a learned potential, and not DFT (116 atoms): 110 s on one shared H100.", "relaxations with a learned potential, and not DFT (116 atoms): 1 s on one shared H100.", "rev-vdW-DF2 relaxation of a slab in our DFT code, 5 runs (116 atoms): 65 to 153 s each on 16 vCPUs (AMD EPYC, Intel Xeon).", "rev-vdW-DF2 single point on a slab in our DFT code, with a search for lower electronic states, 3 runs (116 atoms): 39 to 776 s each on 16 vCPUs (AMD EPYC).", "a search for a fragment's poses with the learned potential PET-MAD (135 atoms): 786 s on 16 vCPUs (AMD EPYC).", "a search for a step's saddles with the learned potential PET-MAD, 2 runs (135 to 151 atoms): 1,940 to 2,664 s each on 16 vCPUs (AMD EPYC).", "a search for a fragment's poses among spectators with the learned potential PET-MAD (151 atoms): 522 s on 16 vCPUs (AMD EPYC).", "rev-vdW-DF2 search for a saddle and its ends in our DFT code, with the learned potential PET-MAD choosing the steps (151 atoms): 2,998 s on 16 vCPUs (AMD EPYC).", "r²SCAN+rVV10 single point on a slab in our DFT code, with a search for lower electronic states, 2 runs (116 to 151 atoms): 365 to 599 s each on 16 vCPUs (AMD EPYC).", "optB88-vdW single point on a slab in our DFT code, with a search for lower electronic states, 2 runs (116 to 151 atoms): 90 to 160 s each on 16 vCPUs (AMD EPYC).", "RPBE single point on a slab in our DFT code, with a search for lower electronic states, 2 runs (116 to 151 atoms): 61 to 128 s each on 16 vCPUs (AMD EPYC).", "a run of our DFT code that needed more memory (151 atoms): 1,275 s on 16 vCPUs (AMD EPYC).", "rev-vdW-DF2 single point on a slab in our DFT code, with a search for lower electronic states (151 atoms): 606 s on 32 vCPUs (AMD EPYC).", "rev-vdW-DF2 force constants of an adsorbate by finite differences in our DFT code, 6 runs (151 atoms): 1,582 to 2,007 s each on 16 vCPUs (AMD EPYC)."]}